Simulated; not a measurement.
{"formula": "Mg5PdPb", "space_group": "P4/mmm", "property": "Bader charges", "method": {"name": "r²SCAN, with Bader's analysis of the density", "program": "our DFT code", "known_error": "In our tests on over 100 crystals, our DFT code's and VASP's mean charges of an element differed by 0.01 e in the median, and by about 0.3 e at most, in perchlorates, where our DFT code's match a calculation with all the electrons."}, "notes": ["Sites are numbered by element in the order of the structure's list, and are given only where an element's atoms differ by 0.05 e or more.", "A Bader charge is not an oxidation state: in a salt it's usually smaller, and in an alloy it also counts how the atoms share the space.", "Our own script averages the atoms' charges, and gives any maximum of the density on a bond between two like atoms of a non-metal or metalloid to those atoms.", "Electrons between the atoms, as in an electride, count as an atom's unless the density has a maximum there.", "The values leave out spin–orbit coupling."], "values": {"mean_charges_e": {"Mg": 1.42, "Pd": -4.2, "Pb": -2.9}, "charges_of_unlike_sites_e": {"Mg1": 1.36, "Mg2": 1.43}, "mean_basin_volumes_Å3": {"Mg": 8.3, "Pd": 55.5, "Pb": 54.3}}, "structure": {"cell": {"a": 4.576, "c": 7.229}, "sites": [["Mg", "1a", 0, 0, 0], ["Mg", "4i", 0, 0.5, 0.2995], ["Pd", "1b", 0, 0, 0.5], ["Pb", "1c", 0.5, 0.5, 0]], "relaxed_in": "r²SCAN", "starting_structure": "a calculated one from the Alexandria database"}, "ground_state": {"method": "r²SCAN", "program": "our DFT code", "energy_above_hull_meV_per_atom": 8, "magnetic_order": "none"}, "run_times": {"this_property": ["Our DFT code, r²SCAN single point with Bader charges (7 atoms, 576 k-points): 22 s on 4 vCPUs (Intel Xeon)."]}}